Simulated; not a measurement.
{"formula": "TaW5Mo3", "space_group": "P-1", "property": "relaxed structure and formation energy", "method": {"name": "r²SCAN", "program": "dft", "known_error": "On alloys and other crystals with few anions or none in our tests, it missed measured formation enthalpies by 0.05 eV per atom and volumes by 1.5% on average. Its competing phases and elements may have used any of our builds. Put on one zero, their energies agreed within 0.13 meV per atom in nine of ten, but about one magnetic run in fifty ended in another state."}, "notes": ["A learned potential took the relaxation's first steps, and DFT finished it. No distortion of lower symmetry was looked for, except any that an order of spins or orbitals brings, so the crystal may be unstable against one.", "The values with spin–orbit coupling rest on a further run, with no atom moved. All the others leave it out.", "The hull is built from a list of measured and predicted phases of these elements, in the same method. Most of those were relaxed by a learned potential and then loosely by DFT, which in a few left the potential's cell as it was.", "In our tests the cohesive energies of 22 transition metals missed by 0.4 eV per atom on average, and a compound carries its elements' errors in proportion.", "The states at the Fermi level are averaged over about 0.1 eV.", "A label such as W1 counts that element's sites, in the structure's order.", "The formation energy is relative to bcc Ta, bcc W and bcc Mo.", "Our list of phases has no other structure of this formula, so none was compared."], "values": {"formation_energy_eV_per_atom": -0.052, "energy_above_hull_meV_per_atom": 17, "cohesive_energy_eV_per_atom": 7.24, "band_gap_eV": 0.0, "states_at_fermi_level_per_eV_per_atom": 0.37, "unenhanced_sommerfeld_coefficient_mJ_per_K2_per_mol_of_atoms": 0.87, "density_g_per_cm3": 15.99, "volume_Å3_per_atom": 16.02, "magnetic_order": "none", "formation_energy_with_spin_orbit_eV_per_atom": -0.046, "band_gap_with_spin_orbit_eV": 0.0, "states_at_fermi_level_with_spin_orbit_per_eV_per_atom": 0.37, "dimensions_of_bonding": 3, "is_polar": false, "nearest_neighbours_Å": {"W–Mo": 2.71, "W–W": 2.71, "Mo–Mo": 2.74, "Ta–Mo": 2.75}, "neighbours": {"Ta": "6 Mo (1 at 2.75, 2 at 2.76 and 3 at 3.18 Å), 7 W (5 at 2.77 to 2.79 and 2 at 3.16 Å) and 1 Ta at 3.16 Å", "W1 and W5": "6 Mo (3 at 2.73 to 2.76 and 3 at 3.16 to 3.19 Å), 7 W (4 at 2.71 to 2.76 and 3 at 3.14 to 3.18 Å) and 1 Ta at 2.77 Å", "W2": "6 Mo (3 at 2.71 to 2.75 and 3 at 3.19 to 3.22 Å), 6 W (3 at 2.71 to 2.76 and 3 at 3.14 to 3.18 Å) and 2 Ta at 2.77 and 2.79 Å", "W3": "6 Mo (3 at 2.73 to 2.76 and 3 at 3.16 to 3.20 Å), 6 W (4 at 2.74 to 2.76 and 2 at 3.14 to 3.18 Å) and 2 Ta at 2.78 and 3.16 Å", "W4": "7 W (5 at 2.74 to 2.76 and 2 at 3.14 to 3.17 Å), 6 Mo (3 at 2.75, 1 at 3.16 and 2 at 3.18 Å) and 1 Ta at 3.16 Å", "Mo1 and Mo2": "2 Mo at 2.75 Å, 10 W (6 at 2.75 to 2.76 and 4 at 3.17 to 3.18 Å) and 2 Ta at 3.18 Å", "Mo3": "11 W (5 at 2.71 to 2.75 and 6 at 3.16 to 3.19 Å), 2 Mo at 2.74 and 2.75 Å and 1 Ta at 2.75 Å", "Mo4": "9 W (4 at 2.73 to 2.76 and 5 at 3.16 to 3.22 Å), 2 Mo at 2.75 and 2.76 Å and 3 Ta (2 at 2.76 and 1 at 3.18 Å)"}, "lowest_mixture_of_other_formulas": [{"formula": "Ta2W3Mo4", "space_group": "P-3m1", "share_of_atoms": 0.375, "formation_energy_eV_per_atom": -0.131, "structure_is_from": "Alexandria"}, {"formula": "TaW5Mo6", "space_group": "Immm", "share_of_atoms": 0.333, "formation_energy_eV_per_atom": -0.059, "structure_is_from": "Alexandria"}, {"formula": "W", "share_of_atoms": 0.292}], "energy_above_that_mixture_meV_per_atom": 17}, "structure": {"cell": {"a": 5.266, "b": 7.1, "c": 8.252, "alpha": 104.96, "beta": 100.01, "gamma": 97.74}, "sites": [["Ta", "2i", 0.1643, 0.6649, 0.167], ["W", "2i", 0.0008, 0.0024, 0.3347], ["W", "2i", 0.1708, 0.6705, 0.8306], ["W", "2i", 0.3301, 0.3323, 0.6647], ["W", "2i", 0.3335, 0.3341, 0.3337], ["W", "2i", 0.4989, 0.9997, 0.8328], ["Mo", "1a", 0, 0, 0], ["Mo", "1f", 0.5, 0, 0.5], ["Mo", "2i", 0.1661, 0.6672, 0.5015], ["Mo", "2i", 0.3354, 0.3314, 0.9999]], "relaxed_in": "r²SCAN", "before_relaxation": {"source": "a calculated one from the Alexandria database", "space_group": "P-1", "cell": {"a": 5.288, "b": 7.132, "c": 8.293, "alpha": 105.02, "beta": 100.14, "gamma": 97.51}, "sites": [["Ta", "2i", 0.1648, 0.6652, 0.1669], ["W", "2i", 0.0009, 0.002, 0.3345], ["W", "2i", 0.1704, 0.67, 0.8307], ["W", "2i", 0.3306, 0.3326, 0.6648], ["W", "2i", 0.3333, 0.334, 0.3338], ["W", "2i", 0.4988, 0.9997, 0.8328], ["Mo", "1a", 0, 0, 0], ["Mo", "1f", 0.5, 0, 0.5], ["Mo", "2i", 0.166, 0.667, 0.5011], ["Mo", "2i", 0.3348, 0.3317, 0.9999]]}}, "notes_on_the_results": {"notes": ["The relaxed crystal is itself among the listed phases, one from Alexandria.", "No lower state came from starting with parallel spins."]}, "run_times": {"relaxation_and_ground_state": ["The learned potential PET-MAD, first guess at the structure, which DFT may not use (18 atoms): 11 s on 4 vCPUs (Intel Xeon).", "r²SCAN single point, 5 runs (18 atoms): from 14 s (140 k-points, light settings) to 53 s (140 k-points, spin-polarised, light settings) on 16 vCPUs (Intel Xeon), summing to 2.7 min.", "r²SCAN relaxation, 2 runs (18 atoms): 68 s (144 k-points, 6 steps) and 1.9 min (360 k-points, 5 steps) on 16 vCPUs (Intel Xeon).", "r²SCAN single point with band energies (18 atoms, 168 k-points, bands at 454 k-points): 43 s on 16 vCPUs (AMD EPYC).", "r²SCAN single point with density of states (18 atoms, 72 k-points, 576-point k-mesh for the density of states): 30 s on 16 vCPUs (Intel Xeon).", "r²SCAN+SOC single point with density of states (18 atoms, 72 k-points, 576-point k-mesh for the density of states): 2.0 min on 16 vCPUs (Intel Xeon).", "Together these used 2.4 vCPU-hours."]}}